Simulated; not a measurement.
{"title": "SnCl₄(g) + H* → SnCl₃* + HCl(g), at a surface Sn atom next to Ge on H-covered Ge(001)-2×1", "sort": "exchange with a surface group", "process": "epitaxy on Ge from the vapour, or its doping, pretreatment or contamination", "equation": "SnCl₄(g) + H* → SnCl₃* + HCl(g)", "surface": "H-covered Ge(001)-2×1: rows of dimers, eight to a cell. Each dangling bond bears H. The site is the two atoms of one dimer (Sn and Ge), which each bear H. The step takes place at the first of those two atoms. In the equation, * marks a group on the surface.", "molecules": ["tin tetrachloride"], "series": [{"series": "exchange with a surface group, as the reaction changes (crystal: Ge; face: (001)-2×1; cover of the other sites: H; at a surface Sn atom next to Ge)", "what_changes": "the reaction", "here": "SnCl₄(g) + H* → SnCl₃* + HCl(g)"}, {"series": "exchange with a surface group, as the site's atoms change (reaction: SnCl₄(g) + H* → SnCl₃* + HCl(g); crystal: Ge; face: (001)-2×1; cover of the other sites: H)", "what_changes": "the site's atoms", "here": "at a surface Sn atom next to Ge"}], "method": {"slab": "The slab has 7 atomic layers, and was built at the bulk's r²SCAN+rVV10 lattice constants. Its lowest two layers are held, as is the underside's ending of H. The top's reconstruction and cover were chosen, and weren't tested against others. For this record DFT relaxed all but the 64 held atoms of the slab's 160 (SnGe₁₁₁H₄₈), in a periodic cell of 16.00 by 16.00 Å at 90° (2.56 nm²) that is 27.5 Å high.", "dft": "Plane-wave PAW DFT in our DFT code, with a cutoff of 510 eV (around which the plane waves fade out), the single k-point (0.25, 0.25), Gaussian smearing of 0.02 eV and a dipole correction. Each gas is one molecule in a box, at the same cutoff. Structures were converged on r²SCAN+rVV10's own forces, to 0.03 eV/Å unless a doubt says otherwise, by our optimiser, in which a learned potential only chooses the next point. Each energy is then a single point with a search for lower electronic states, magnetic ones included. The values in HSE06-D3(BJ), rev-vdW-DF2 and RPBE are such single points on r²SCAN+rVV10's structures, and not those methods' own minima or saddles. RPBE has no dispersion term, so can put a state that dispersion binds, as it does a large adsorbed molecule, far too high.", "search": "Paths were searched with the potential PET-MAD (PET-MAD-S 1.6, learned from r²SCAN without spin), with D3(BJ) added. From 1 choice of reacting atoms it relaxed 112 poses with the bonds half made, tried to climb from 20 of them to saddles, and drove the bonds from 26 other starts, and found 1 path. One of the lowest paths was then tried in DFT. Each saddle has a negative curvature in DFT, and was followed down on both sides. A lower path, or another reaction altogether, may exist. Any barrier between the gas and the path's start wasn't searched for in DFT.", "clusters": "A value “on a cluster” is the slab's in HSE06-D3(BJ), plus the named method's less HSE06-D3(BJ)'s on H10Cl4Ge3Sn2, which is cut from each structure around the reacting atoms, with H on its 8 cut bonds. A gas is its own cluster. Those runs are our DFT code's, all-electron and scalar-relativistic, with the functionals in x2c-TZVPPall with added diffuse functions, and with no counterpoise correction. Whatever the cluster leaves out, such as most of a molecule's binding by dispersion, stays the hybrid's. As a test of the cut, the change from r²SCAN+rVV10 to HSE06-D3(BJ) in the barrier differs by 0.00 eV between cluster and slab, or 0% of that value.", "zero_point_terms": "They are harmonic, from the vibrations of 11 atoms at and around the reacting bonds, with all the others held. Each is for r²SCAN+rVV10's own states, and needn't suit a method whose value is between others.", "warnings": "The optimiser's points go through the program's interface for dynamics, which can warn of a trajectory's energy whenever the search jumps to an unrelated structure. A real change of electronic state at a given structure shows against its single point, and is then listed as a doubt."}, "known_errors": ["This sort of step hasn't been checked against measurements. Where 17 of our saddles' energies from the gas were set against experiments, mostly for small molecules on silicon and metals, r²SCAN+rVV10 was off by 0.38 eV on average (70% of their mean size), and too low in 16. On the same structures the error was 0.30 eV (55%) in rev-vdW-DF2, 0.28 eV (51%) in RPBE.", "In 94 random steps of this kind, a second search with two to four times the tries found a path more than 0.1 eV lower, or one with no barrier, in 6, where barriers averaged 1.0 eV. Six slower ones hadn't ended, and neither search can find a mechanism that wasn't among its routes.", "On our structures, mostly of non-metals, VASP's single points repeated 133 of r²SCAN+rVV10's barriers to 0.008 eV on average (1% of their mean size), and 159 reaction energies to 0.012 eV (1%). A finer k-mesh moved such values by under 0.01 eV on average (under 1%), and by 0.17 eV at most.", "Energies are electronic ones, extrapolated to no smearing, with no zero-point, thermal or entropy terms and no spin–orbit coupling. They hold for this slab and coverage, and the slab's size wasn't varied for this case."], "reacting_bonds": {"site_and_mechanism": "the two bonds swap partners", "bonds_to_form": ["Sn161–Sn11", "Cl162–H159"], "bonds_to_break": ["Sn161–Cl162", "Sn11–H159"]}, "outcome": "One saddle was found on the path.", "values": [{"quantity": "barrier", "definition": "The energy of the saddle less that of the adsorbed complex. The path itself starts 0.09 eV above the latter, and no barrier between those two was calculated.", "eV": {"r²SCAN+rVV10": 1.14, "HSE06-D3(BJ)": 1.21, "rev-vdW-DF2": 0.97, "RPBE": 0.98, "ωB97M-V on a cluster": 1.53}, "agreement": "The slab's 3 methods with dispersion span 0.24 eV, or 21% of r²SCAN+rVV10's value.", "zero_point_term_to_add_eV": {"r²SCAN+rVV10": -0.09}}, {"quantity": "saddle's energy from the gas", "definition": "The energy of the saddle less that of the reactants apart. It's negative where the saddle lies below the gas's level.", "eV": {"r²SCAN+rVV10": 0.7, "HSE06-D3(BJ)": 0.58, "rev-vdW-DF2": 0.6, "RPBE": 1.44, "ωB97M-V on a cluster": 0.94}, "agreement": "The slab's 3 methods with dispersion agree on the sign, and span 0.12 eV, or 17% of r²SCAN+rVV10's value. RPBE, without dispersion, has the same sign as r²SCAN+rVV10.", "zero_point_term_to_add_eV": {"r²SCAN+rVV10": -0.07}}, {"quantity": "reverse barrier", "definition": "The energy of the saddle less that of the path's end.", "eV": {"r²SCAN+rVV10": 1.56, "HSE06-D3(BJ)": 1.73, "rev-vdW-DF2": 1.5, "RPBE": 1.51, "ωB97M-V on a cluster": 1.94}, "agreement": "The slab's 3 methods with dispersion span 0.23 eV, or 15% of r²SCAN+rVV10's value.", "zero_point_term_to_add_eV": {"r²SCAN+rVV10": -0.1}}, {"quantity": "largest rise", "definition": "Each method's own largest rise from one state to a later one, between the reactants and the products, among the states that it calculated. In r²SCAN+rVV10 it's from the adsorbed complex to the saddle.", "eV": {"r²SCAN+rVV10": 1.14, "HSE06-D3(BJ)": 1.21, "rev-vdW-DF2": 0.97, "RPBE": 1.44, "ωB97M-V on a cluster": 1.53}, "agreement": "The slab's 3 methods with dispersion span 0.24 eV, or 21% of r²SCAN+rVV10's value.", "zero_point_term_to_add_eV": {"r²SCAN+rVV10": -0.09}}, {"quantity": "adsorption energy", "definition": "The energy of the adsorbed complex less that of the reactants apart. It's negative where the gas binds, before it reacts. Only places near the reacting sites were searched.", "eV": {"r²SCAN+rVV10": -0.44, "HSE06-D3(BJ)": -0.62, "rev-vdW-DF2": -0.37, "RPBE": 0.46, "ωB97M-V on a cluster": -0.59}, "agreement": "The slab's 3 methods with dispersion agree on the sign, and span 0.25 eV, or 57% of r²SCAN+rVV10's value. RPBE, without dispersion, has the opposite sign to r²SCAN+rVV10.", "zero_point_term_to_add_eV": {"r²SCAN+rVV10": 0.02}}, {"quantity": "reaction energy", "definition": "The energy of the products apart less that of the reactants apart. It's negative where the step releases energy. The surface after was relaxed from this path's end, and may not be in its lowest form.", "eV": {"r²SCAN+rVV10": -0.67, "HSE06-D3(BJ)": -0.96, "rev-vdW-DF2": -0.76, "RPBE": -0.24, "ωB97M-V on a cluster": -0.8}, "agreement": "The slab's 3 methods with dispersion agree on the sign, and span 0.29 eV, or 43% of r²SCAN+rVV10's value. RPBE, without dispersion, has the same sign as r²SCAN+rVV10.", "zero_point_term_to_add_eV": {"r²SCAN+rVV10": -0.01}}, {"quantity": "reaction energy before anything leaves", "definition": "The energy of the path's end less that of the reactants apart.", "eV": {"r²SCAN+rVV10": -0.86, "HSE06-D3(BJ)": -1.14, "rev-vdW-DF2": -0.9, "RPBE": -0.07, "ωB97M-V on a cluster": -1.0}, "agreement": "The slab's 3 methods with dispersion agree on the sign, and span 0.28 eV, or 33% of r²SCAN+rVV10's value. RPBE, without dispersion, has the same sign as r²SCAN+rVV10.", "zero_point_term_to_add_eV": {"r²SCAN+rVV10": 0.02}}, {"quantity": "desorption energy of what leaves", "definition": "The energy of the products apart less that of the path's end. It includes the surface's relaxation afterwards, and no barrier to it was searched for.", "eV": {"r²SCAN+rVV10": 0.19, "HSE06-D3(BJ)": 0.19, "rev-vdW-DF2": 0.14, "RPBE": -0.17, "ωB97M-V on a cluster": 0.2}, "agreement": "The slab's 3 methods with dispersion agree on the sign, and span 0.05 eV, or 26% of r²SCAN+rVV10's value. RPBE, without dispersion, has the opposite sign to r²SCAN+rVV10.", "zero_point_term_to_add_eV": {"r²SCAN+rVV10": -0.04}}], "rate_constants": {"about": "log₁₀ of rates in s⁻¹ over one saddle at one site, by harmonic transition-state theory. Each takes its method's energies, and r²SCAN+rVV10's quantum vibrations of the atoms that the zero-point terms cover, with those under 50 cm⁻¹ raised to that. The spread is that of the methods with dispersion. It isn't the whole error, since tunnelling, other paths, anharmonic motion and the other atoms' entropy are left out. None is given where a barrier is too low for the theory, or from a molecule that the method binds by under 3kT. They haven't been checked against measurements, and aren't rates of growth or etching.", "tables": [{"of": "From the gas over the saddle. It's for a free site and an ideal gas at 1 Torr, and holds while adsorbed molecules mostly desorb again. None is given where they would mostly fill the site.", "rates": [{"celsius": 300, "log10_per_second": {"r²SCAN+rVV10": -4.2, "HSE06-D3(BJ)": -3.2, "rev-vdW-DF2": -3.3, "RPBE": -10.7, "ωB97M-V on a cluster": -6.3}, "spread_in_decades": 3.1}, {"celsius": 400, "log10_per_second": {"r²SCAN+rVV10": -3.2, "HSE06-D3(BJ)": -2.3, "rev-vdW-DF2": -2.5, "RPBE": -8.8, "ωB97M-V on a cluster": -5.0}, "spread_in_decades": 2.7}, {"celsius": 500, "log10_per_second": {"r²SCAN+rVV10": -2.4, "HSE06-D3(BJ)": -1.7, "rev-vdW-DF2": -1.8, "RPBE": -7.3, "ωB97M-V on a cluster": -4.0}, "spread_in_decades": 2.3}]}, {"of": "From the adsorbed complex over the saddle. The molecule can desorb instead, so this doesn't rank gases by how readily they react.", "rates": [{"celsius": 300, "log10_per_second": {"r²SCAN+rVV10": 3.8, "HSE06-D3(BJ)": 3.2, "rev-vdW-DF2": 5.3, "RPBE": null, "ωB97M-V on a cluster": 0.3}, "spread_in_decades": 5.0}, {"celsius": 400, "log10_per_second": {"r²SCAN+rVV10": 5.2, "HSE06-D3(BJ)": 4.7, "rev-vdW-DF2": 6.5, "RPBE": null, "ωB97M-V on a cluster": 2.3}, "spread_in_decades": 4.2}, {"celsius": 500, "log10_per_second": {"r²SCAN+rVV10": 6.3, "HSE06-D3(BJ)": 5.8, "rev-vdW-DF2": 7.4, "RPBE": null, "ωB97M-V on a cluster": 3.7}, "spread_in_decades": 3.7}]}, {"of": "Backwards from the path's end over the saddle. The molecule can desorb instead, so this doesn't rank gases by how readily they react.", "rates": [{"celsius": 300, "log10_per_second": {"r²SCAN+rVV10": -0.8, "HSE06-D3(BJ)": -2.3, "rev-vdW-DF2": null, "RPBE": null, "ωB97M-V on a cluster": -4.2}}]}]}, "states": {"about": "All of these are r²SCAN+rVV10's, unless a key names another method. An atom's number is its place in the cell, and a bonded neighbour is any atom within about 1.3 times the sum of the covalent radii, which at a saddle can be a mere contact. Energies count from the surface before the step, with any arriving gas far away. An imaginary wavenumber is from DFT's curvature along a direction that the optimiser's model gave, so its size is a lower limit. Stiff vibrations are the harmonic ones above 1300 cm⁻¹, of the atoms around the reacting bonds alone. Bader's charges are left out where their basins were doubtful, and on a slab with covalent bonds between like atoms, where their signs can mislead. Löwdin's are on another scale, and are too positive by the electrons that their orbitals miss, as their mean shows. A slab's gap and edges are those of the whole thin slab at its k-points, surface states and underside included, so they aren't the material's own. Those points omit Γ, so they can overstate even the slab's gap, and serve only to compare states. Where a molecule has no bound empty level, its LUMO is a state of its box. The dipole is the whole cell's, and is positive where its positive end is on top.", "in_order": [{"state": "the surface before the step", "is": "a minimum", "lengths_Å": {"Sn11–H159": 1.72}, "stiff_vibrations_per_cm": [1851, 2051], "bonded_neighbours_Å": {"Sn11": "H159 1.72, Ge23 2.61, Ge27 2.61, Ge12 2.67", "H159": "Sn11 1.72"}, "loewdin_charges_e": {"Sn11": 0.34, "H159": -0.07, "mean of all atoms": 0.03}, "gap_eV": {"r²SCAN+rVV10": 1.78, "HSE06-D3(BJ)": 2.17}, "band_edges_from_the_vacuum_eV": {"r²SCAN+rVV10": {"highest_filled": -5.12, "lowest_empty": -3.34}, "HSE06-D3(BJ)": {"highest_filled": -5.29, "lowest_empty": -3.12}}, "dipole_e_Å": 0.19}, {"state": "the arriving gas", "is": "a molecule of SnCl₄", "lengths_Å": {"Sn161–Cl162": 2.29}, "bonded_neighbours_Å": {"Sn161": "Cl162 2.29, Cl165 2.30, Cl163 2.30, Cl164 2.30", "Cl162": "Sn161 2.29"}, "loewdin_charges_e": {"Sn161": 1.33, "Cl162": -0.27, "mean of all atoms": 0.05}, "homo_lumo_gap_eV": {"r²SCAN+rVV10": 4.75, "HSE06-D3(BJ)": 5.72}}, {"state": "the adsorbed complex", "is": "a minimum off the path, the lowest that was found with the gas whole, which may lie at another site", "energy_eV": -0.44, "lengths_Å": {"Sn161–Cl162": 2.31, "Sn161–H159": 2.85, "Sn161–H154": 2.93}, "stiff_vibrations_per_cm": [1826, 2055], "bonded_neighbours_Å": {"H154": "Ge10 1.54", "H159": "Sn11 1.73", "Sn161": "Cl164 2.30, Cl163 2.30, Cl165 2.31, Cl162 2.31", "Cl162": "Sn161 2.31"}, "loewdin_charges_e": {"H154": -0.06, "H159": -0.12, "Sn161": 1.3, "Cl162": -0.26, "mean of all atoms": 0.03}, "gap_eV": {"r²SCAN+rVV10": 1.15, "HSE06-D3(BJ)": 1.62}, "dipole_e_Å": 0.07}, {"state": "the path's start", "is": "a minimum", "energy_eV": -0.35, "lengths_Å": {"Sn161–Sn11": 3.76, "Cl162–H159": 2.76, "Sn161–Cl162": 2.32, "Sn11–H159": 1.76}, "other_bonds_since_the_reactants": "H159–Sn161 formed"}, {"state": "the saddle", "is": "a saddle", "energy_eV": 0.7, "lengths_Å": {"Sn161–Sn11": 3.13, "Cl162–H159": 1.82, "Sn161–Cl162": 2.72, "Sn11–H159": 2.01}, "angles_deg": {"Cl162–Sn161–Sn11": 80, "H159–Sn11–Sn161": 37, "Sn161–Cl162–H159": 45, "Sn11–H159–Cl162": 158}, "imaginary_wavenumber_per_cm": 839, "stiff_vibrations_per_cm": [2086], "bonded_neighbours_Å": {"Sn11": "H159 2.01, Ge27 2.60, Ge23 2.61, Ge12 2.67", "H159": "Sn161 1.94, Sn11 2.01", "Sn161": "H159 1.94, Cl163 2.31, Cl164 2.32, Cl165 2.39, Cl162 2.72", "Cl162": "Sn161 2.72"}, "loewdin_charges_e": {"Sn11": 0.28, "H159": 0.06, "Sn161": 1.15, "Cl162": -0.4, "mean of all atoms": 0.03}, "gap_eV": {"r²SCAN+rVV10": 1.26, "HSE06-D3(BJ)": 1.63}, "dipole_e_Å": -0.53}, {"state": "the path's end", "is": "a minimum", "energy_eV": -0.86, "lengths_Å": {"Sn161–Sn11": 2.8, "Cl162–H159": 1.29, "Sn161–Cl162": 3.5, "Sn11–H159": 3.93}, "stiff_vibrations_per_cm": [2068, 2776], "bonded_neighbours_Å": {"Sn11": "Ge23 2.61, Ge27 2.61, Ge12 2.66, Sn161 2.80", "H159": "Cl162 1.29", "Sn161": "Cl164 2.34, Cl163 2.35, Cl165 2.36, Sn11 2.80", "Cl162": "H159 1.29"}, "loewdin_charges_e": {"Sn11": 0.18, "H159": 0.26, "Sn161": 0.97, "Cl162": -0.15, "mean of all atoms": 0.03}, "gap_eV": {"r²SCAN+rVV10": 1.77, "HSE06-D3(BJ)": 2.16}, "dipole_e_Å": -0.59}, {"state": "the surface after the step", "is": "a minimum", "lengths_Å": {"Sn161–Sn11": 2.8}, "stiff_vibrations_per_cm": [2063], "bonded_neighbours_Å": {"Sn11": "Ge27 2.61, Ge23 2.61, Ge12 2.66, Sn161 2.80", "Sn161": "Cl165 2.33, Cl164 2.36, Cl163 2.36, Sn11 2.80"}, "loewdin_charges_e": {"Sn11": 0.17, "Sn161": 0.97, "mean of all atoms": 0.03}, "gap_eV": {"r²SCAN+rVV10": 1.77, "HSE06-D3(BJ)": 2.16}, "band_edges_from_the_vacuum_eV": {"r²SCAN+rVV10": {"highest_filled": -5.55, "lowest_empty": -3.78}, "HSE06-D3(BJ)": {"highest_filled": -5.73, "lowest_empty": -3.57}}, "dipole_e_Å": -0.42}, {"state": "the leaving gas", "is": "a molecule of HCl", "lengths_Å": {"Cl162–H159": 1.28}, "stiff_vibrations_per_cm": [2973], "bonded_neighbours_Å": {"H159": "Cl162 1.28", "Cl162": "H159 1.28"}, "loewdin_charges_e": {"H159": 0.28, "Cl162": -0.19, "mean of all atoms": 0.05}, "homo_lumo_gap_eV": {"r²SCAN+rVV10": 7.77, "HSE06-D3(BJ)": 8.29}}]}, "structures": {"about": "Positions in Å of the reacting groups and the atoms that hold them, with the vacuum along +z. The slab is periodic in its plane, so two bonded atoms may be printed a cell apart. The minima and saddles are r²SCAN+rVV10's.", "the path's start": "Sn11 8.77 8.00 15.43; Ge12 11.43 8.00 15.39; Ge23 8.08 5.89 14.07; Ge27 8.08 10.11 14.07; H159 8.15 7.99 17.08; Sn161 8.70 8.02 19.20; Cl162 6.38 8.03 19.20; Cl163 9.15 8.04 21.47; Cl164 9.76 6.04 18.55; Cl165 9.77 9.97 18.51", "the saddle": "Sn11 8.78 8.00 15.35; Ge12 11.45 7.98 15.38; Ge23 8.08 5.87 14.03; Ge27 8.06 10.14 14.05; H159 7.45 7.39 16.73; Sn161 8.24 7.87 18.43; Cl162 6.22 6.30 17.52; Cl163 6.87 8.57 20.16; Cl164 9.64 6.12 19.04; Cl165 9.68 9.79 18.38", "the path's end": "Sn11 8.79 8.00 15.43; Ge12 11.45 8.01 15.36; Ge23 8.08 5.90 14.07; Ge27 8.09 10.11 14.05; H159 6.86 5.12 17.28; Sn161 8.19 8.52 18.12; Cl162 5.91 6.00 17.28; Cl163 6.13 9.57 18.51; Cl164 8.45 6.88 19.77; Cl165 9.77 10.15 18.76"}, "run_times": ["relaxations with the learned potential PET-MAD and D3(BJ) (160 atoms): 27 s on 8 vCPUs (AMD EPYC).", "search for the step's paths with the learned potential PET-MAD and D3(BJ) (165 atoms): 8,373 s on 16 vCPUs (AMD EPYC).", "r²SCAN+rVV10 relaxation in our DFT code, with the learned potential PET-MAD choosing the steps, 4 runs (160 to 165 atoms): 181 to 518 s each on 16 vCPUs (AMD EPYC, Intel Xeon, Intel Xeon 6975P-C).", "r²SCAN+rVV10 single point in our DFT code, with a search for lower electronic states, 7 runs (160 to 165 atoms): 226 to 555 s each on 16 vCPUs (AMD EPYC, Intel Xeon).", "r²SCAN+rVV10 relaxation of a molecule in our DFT code, with the learned potential PET-MAD choosing the steps, 2 runs (2 to 5 atoms): 12 to 21 s each on 8 vCPUs (AMD EPYC).", "r²SCAN+rVV10 single point of a molecule in our DFT code, with a search for lower electronic states, 2 runs (2 to 5 atoms): 16 to 19 s each on 8 vCPUs (AMD EPYC, AMD EPYC 9755).", "r²SCAN+rVV10 search for saddles and their ends in our DFT code, with the learned potential PET-MAD choosing the steps (165 atoms): 1,577 s on 16 vCPUs (AMD EPYC).", "rev-vdW-DF2 single point of a molecule in our DFT code, with a search for lower electronic states, 2 runs (2 to 5 atoms): 13 to 15 s each on 8 vCPUs (AMD EPYC, AMD EPYC 9755).", "RPBE single point of a molecule in our DFT code, with a search for lower electronic states, 2 runs (2 to 5 atoms): 6 to 8 s each on 8 vCPUs (AMD EPYC, AMD EPYC 9755).", "HSE06-D3(BJ) single point of a molecule in our DFT code, with a search for lower electronic states, 2 runs (2 to 5 atoms): 12 to 21 s each on 8 vCPUs (AMD EPYC, AMD EPYC 9755).", "rev-vdW-DF2 single point in our DFT code, with a search for lower electronic states (160 atoms): 245 s on 16 vCPUs (AMD EPYC).", "RPBE single point in our DFT code, with a search for lower electronic states (160 atoms): 249 s on 16 vCPUs (Intel Xeon).", "a run of our DFT code that needed more memory, 2 runs (160 to 163 atoms): 520 to 667 s each on 16 vCPUs (AMD EPYC, Intel Xeon).", "HSE06-D3(BJ) single point in our DFT code, with a search for lower electronic states (160 atoms): 2,155 s on 32 vCPUs (Intel Xeon).", "rev-vdW-DF2 single points on 4 structures in our DFT code, with a search for lower electronic states (165 atoms): 600 s on 16 vCPUs (AMD EPYC).", "RPBE single points on 4 structures in our DFT code, with a search for lower electronic states (165 atoms): 632 s on 16 vCPUs (AMD EPYC).", "HSE06-D3(BJ) single points on 4 structures in our DFT code, with a search for lower electronic states (165 atoms): 165 s on one H100.", "r²SCAN+rVV10 force constants by finite differences in our DFT code, 5 runs (160 to 165 atoms): 1,359 to 2,510 s each on 16 vCPUs (AMD EPYC, Intel Xeon).", "r²SCAN+rVV10 force constants by finite differences in our DFT code, 2 runs (2 to 5 atoms): 37 to 138 s each on 8 vCPUs (AMD EPYC, AMD EPYC 9755).", "single points of a molecule or a capped cluster in HSE06-D3(BJ), ωB97M-V, r²SCAN+rVV10, in a triple-zeta basis, in our DFT code, 7 runs (2 to 19 atoms): 4 to 78 s each on 8 vCPUs (AMD EPYC, AMD EPYC 9755)."]}